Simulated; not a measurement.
{"fragment": "Ir(CH2CHCHCH2)Cp", "formula": "IrC9H11", "covered_by": "O*, 12 in the cell, or 7.4 a nm²", "abbreviations": {"Cp": "cyclopentadienyl, C5H5"}, "face": "Ir(111)", "about": "Part of a network of reactions for the thermal atomic layer deposition of Ir on itself. The slab was cut from the crystal at rev-vdW-DF2's lattice (a = 3.859 Å), and is 11.1 Å thick, with its lowest 67% of atoms held. In rev-vdW-DF2's tests of this slab with Cl, CO and an adatom, a finer k-mesh than the energies' moved an energy of adsorption by up to 0.02 eV (1.0%), a wider cell (where the site was the same) by 0.05 eV (2.3%), and more held layers by 0.06 eV (2.9%), where the percentages are of those energies' mean size.", "method": "Plane-wave PAW DFT in our DFT code. rev-vdW-DF2 made the structures and vibrations, from starts that learned potentials proposed, and r²SCAN+rVV10, optB88-vdW and RPBE are single points on those structures. optB88-vdW is close kin to rev-vdW-DF2, so their agreement shows little. RPBE has no dispersion, so it binds large fragments too weakly, to the slab and to each other. A star marks what is adsorbed. Energies are electronic, with no zero-point energy unless they say so. PET-MAD ran with D3 dispersion. The slab is Ir150, with its lowest 100 atoms held, in a cell of 1.61 nm² by 32.5 Å, with a dipole correction. Its k-mesh is 2×2 shifted for structures and 3×3 shifted for energies, which are extrapolated from a Gaussian smearing of 0.2 eV. Each energy had a search for lower electronic states. rev-vdW-DF2's also tested for a magnet, and the other methods have spin only where it found one. In a bond or a structure the slab's atoms are marked (s) and the layer's (l), and z is from the slab's highest atom under the layer alone. Atoms count as bonded within 1.22 times the sum of their covalent radii plus 0.1 Å, and hollows of different stacking aren't told apart. Wavenumbers are with the slab held still, so by the reduced mass the stretch of a bond to one of its atoms is too low, by up to about half where that atom is much the lighter. The layer is held still too, so the stretch of a heavy atom's bond to one of its light atoms can be several times too low. The layer's copies are spectators, and whatever the equation names is added to them. Every structure has that same count, which stay whole on the slab but are arranged anew, and its energy is taken against the layer alone, as its own search arranged it, which needn't be the lowest way. What is added can squeeze the spectators into the rest of a small cell, which can cost more than on a wide face at this coverage. Only a metal atom that is added, bare or in a complex, may bond to spectators, and not if one of its ligands is their like. Any other bond to one counts as another species, and so as another step. Whether such a layer would form, or last at a process's temperature, isn't tested here.", "the_layer_alone_in_rev-vdW-DF2": {"copies_by_their_bonds": {"O to 3 Ir": 12}}, "known_errors": ["Against 9 binding energies of H, O and small molecules on Ru, Rh and Ir, derived from measurements, the mean absolute error was 0.33 eV (29% of the mean size) in rev-vdW-DF2, 0.49 (43%) in r²SCAN+rVV10, 0.33 (29%) in optB88-vdW and 0.29 (25%) in RPBE. In rev-vdW-DF2, all of them were too strong. RPBE's error is mostly that of NH₃ and two alkanes, which it binds too weakly or not at all. In rev-vdW-DF2, 7 differences between them of over 0.2 eV (0.61 on average) were 25% off, and 100% had the right sign. So rev-vdW-DF2 missed our pass mark (0.2 eV and 25%, with differences under 50% off and 85% right in sign). Trends between faces are barely tested. No measured case had a halogen, a precursor or a large ligand, or was on Mo or a compound.", "In all 26 whole reactions that were checked against tabulated enthalpies (of metal halides, carbonyls and RuO₄), all four methods put the way from the gaseous precursor to the film too far uphill, by a mean 1.6 to 1.9 eV a molecule (47% to 57% of the mean size). Their spread doesn't show this error, and how it's shared among the steps is unknown.", "That check is of clean faces. Among spectators only two values were checked, water's binding among O on Ru and CO's barrier to burning among O on Rh (with 0.44 of a layer, against the measured 0.5), and the mean absolute error was 0.18 eV (20% of the mean size) in rev-vdW-DF2, 0.33 (37%) in r²SCAN+rVV10, 0.18 (21%) in optB88-vdW and 0.27 (30%) in RPBE. These are too few for a pass.", "A lower arrangement may exist. A fragment that is no step's reactant has seldom had such a start.", "Of 161 random states and tops on covered faces, a search twice as long from another seed found one lower by over 0.1 eV for 29 (18%), by 1.12 eV at most, and only a higher one for 25. It found one for 1 of the 2 that had none.", "In 14 random cases with no spin in the narrower cells, VASP's r²SCAN+rVV10 gave the saddles' heights over their two ends within 0.008 eV of this program's on average (1.0% of their mean size), and 0.04 eV at worst."], "search": "The learned potential PET-MAD relaxed 56 starts, and then 32 changes to the lowest. The starts brought the free molecule down onto the layer or into a hole in it, or took its poses from the clean face, so a lower form may lie behind a barrier. Another learned potential relaxed the lowest again. DFT relaxed 4 of the proposed structures.", "reaction": "Ir(CH2CHCHCH2)Cp(g) → Ir(CH2CHCHCH2)(Cp)*", "its_energy_eV": {"covered": {"rev-vdW-DF2": -1.13, "r²SCAN+rVV10": -1.49, "optB88-vdW": -1.23, "RPBE": 0.41, "range": "1.90 eV, 178% of their mean size (0.36 eV without RPBE)", "signs": "differ, but only by RPBE's"}, "clean": {"rev-vdW-DF2": -1.01, "r²SCAN+rVV10": -1.34, "optB88-vdW": -1.06, "RPBE": 0.33}}, "rise_from_the_clean_face_eV": {"rev-vdW-DF2": -0.12, "r²SCAN+rVV10": -0.15, "optB88-vdW": -0.16, "RPBE": 0.07, "range": "0.23 eV, 184% of their mean size (0.04 eV without RPBE)", "signs": "differ, but only by RPBE's"}, "in_rev-vdW-DF2": {"bonded": "C to 1 Ir", "bonded_on_the_clean_face": "C to 1 Ir", "bonds_to_the_slab_Å": {"C2–Ir(s)": [2.11]}, "own_bonds_Å": {"Ir1–C2": 2.39, "Ir1–H4": 1.83, "C2–H4": 1.24, "Ir1–C5": 2.14, "C2–C5": 1.48, "Ir1–C7": 2.15, "C5–C7": 1.43, "Ir1–C9": 2.16, "C7–C9": 1.44, "Ir1–C12": 2.21, "Ir1–C14": 2.23, "C12–C14": 1.45, "Ir1–C16": 2.25, "C14–C16": 1.42, "Ir1–C18": 2.17, "C16–C18": 1.44, "Ir1–C20": 2.19, "C12–C20": 1.42, "C18–C20": 1.45}, "bader_charge_e": 0.55, "bader_charges_e": {"Ir1": 0.6, "C2": -0.17, "C5": -0.09, "C7": -0.07, "C9": -0.11, "C12": -0.09, "C14": -0.08, "C16": -0.06, "C18": -0.1, "C20": -0.08}, "work_function_eV": {"the_layer_alone": 6.26, "with_it": 4.43}, "wavenumbers_cm-1": "30 32 41 49 70 125 135 206 217 312 350 369 382 411 441 478 560 572 581 603 713 796 811 813 826 835 860 868 903 911 924 960 974 987 999 1004 1028 1040 1043 1100 1108 1167 1186 1238 1325 1334 1340 1385 1389 1413 1453 1456 1875 2948 3027 3074 3085 3106 3123 3140 3151 3157 3163", "to_the_nearest_spectators_Å": ["H3–O(l) 2.27", "H4–O(l) 2.40", "H17–O(l) 2.52"], "structure_Å": "Ir1 0.00 0.00 3.95; C2 -1.47 0.37 2.10; H3 -2.19 1.15 2.39; H4 -0.43 0.96 2.45; C5 -1.66 -0.86 2.91; H6 -1.62 -1.86 2.48; C7 -2.01 -0.67 4.29; H8 -2.18 -1.54 4.92; C9 -1.86 0.66 4.81; H10 -2.25 1.52 4.27; H11 -1.90 0.77 5.90; C12 1.97 0.92 4.31; H13 2.19 1.96 4.06; C14 2.16 -0.22 3.44; H15 2.56 -0.18 2.43; C16 1.76 -1.39 4.12; H17 1.77 -2.40 3.70; C18 1.26 -0.99 5.41; H19 0.87 -1.66 6.18; C20 1.44 0.44 5.54; H21 1.16 1.03 6.41; Ir(s) -1.34 0.32 0.00; O(l) -3.98 1.97 1.27; O(l) 1.42 1.91 1.25; O(l) 1.27 -2.80 1.26"}, "run_times": ["a search for a fragment's layers with the learned potential PET-MAD (179 atoms): 2,130 s on 16 vCPUs (AMD EPYC).", "anneals by molecular dynamics, and relaxations with a learned potential, and not DFT (162 atoms): 146 s on one shared H100.", "relaxations with a learned potential, and not DFT, 2 runs (162 to 183 atoms): 1 to 3 s each on one shared H100.", "rev-vdW-DF2 relaxation of a slab in our DFT code, 8 runs (162 to 183 atoms): 179 to 2,998 s each on 16 vCPUs (AMD EPYC, Intel Xeon).", "a run of our DFT code that needed more memory, 3 runs (162 to 183 atoms): 199 to 598 s each on 16 vCPUs (AMD EPYC, Intel Xeon).", "rev-vdW-DF2 single point on a slab in our DFT code, with a search for lower electronic states, 3 runs (162 to 183 atoms): 723 to 996 s each on 32 vCPUs (AMD EPYC, Intel Xeon).", "a search for a fragment's poses with the learned potential PET-MAD (171 atoms): 1,483 s on 16 vCPUs (Intel Xeon).", "a search for a fragment's poses among spectators with the learned potential PET-MAD (183 atoms): 554 s on 16 vCPUs (Intel Xeon).", "r²SCAN+rVV10 single point on a slab in our DFT code, with a search for lower electronic states, 2 runs (162 to 183 atoms): 968 to 1,327 s each on 16 vCPUs (AMD EPYC, Intel Xeon).", "optB88-vdW single point on a slab in our DFT code, with a search for lower electronic states, 2 runs (162 to 183 atoms): 267 to 697 s each on 16 vCPUs (AMD EPYC, Intel Xeon).", "RPBE single point on a slab in our DFT code, with a search for lower electronic states, 2 runs (162 to 183 atoms): 201 to 379 s each on 16 vCPUs (AMD EPYC, Intel Xeon).", "rev-vdW-DF2 single point on a slab in our DFT code, with a search for lower electronic states (162 atoms): 91 s on 16 vCPUs (AMD EPYC).", "rev-vdW-DF2 force constants of an adsorbate by finite differences in our DFT code, 4 runs (183 atoms): 2,095 to 3,243 s each on 16 vCPUs (AMD EPYC, Intel Xeon)."]}